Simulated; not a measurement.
{"formula": "C14H14Au2Cl2FeO2", "space_group": "P-1", "property": "Bader charges", "method": {"name": "r²SCAN+rVV10, with Bader's analysis of the density", "program": "our DFT code", "known_error": "In our tests on over 100 crystals, our DFT code's and VASP's mean charges of an element differed by 0.01 e in the median, and by about 0.3 e at most, in perchlorates, where our DFT code's match a calculation with all the electrons."}, "notes": ["Sites are numbered by element in the order of the structure's list, and are given only where an element's atoms differ by 0.05 e or more.", "A Bader charge is not an oxidation state: in a salt it's usually smaller, and in an alloy it also counts how the atoms share the space.", "Our own script averages the atoms' charges, and gives any maximum of the density on a bond between two like atoms of a non-metal or metalloid to those atoms.", "The values leave out spin–orbit coupling."], "caution": "The crystal's structure or ground state is in some doubt; see the notes after the results.", "structure": {"cell": {"a": 6.709, "b": 10.131, "c": 12.185, "alpha": 101.46, "beta": 90.36, "gamma": 109.45}, "sites": [["Fe", "2i", 0.213, 0.0372, 0.253], ["Au", "2i", 0.0817, 0.587, 0.2048], ["Au", "2i", 0.3078, 0.3295, 0.7479], ["H", "2i", 0.0248, 0.9002, 0.9063], ["H", "2i", 0.0191, 0.6132, 0.4335], ["H", "2i", 0.0805, 0.0596, 0.5951], ["H", "2i", 0.1725, 0.2211, 0.4514], ["H", "2i", 0.2073, 0.7028, 0.5526], ["H", "2i", 0.2022, 0.3158, 0.2614], ["H", "2i", 0.2637, 0.397, 0.9964], ["H", "2i", 0.2711, 0.5859, 0.439], ["H", "2i", 0.2533, 0.8213, 0.0811], ["H", "2i", 0.3698, 0.317, 0.0902], ["H", "2i", 0.3822, 0.7538, 0.7246], ["H", "2i", 0.482, 0.9354, 0.5808], ["H", "2i", 0.459, 0.097, 0.0699], ["H", "2i", 0.5144, 0.369, 0.9743], ["C", "2i", -0.0101, 0.095, 0.181], ["C", "2i", 0.0387, 0.9879, 0.6528], ["C", "2i", 0.1051, 0.029, 0.7716], ["C", "2i", 0.0907, 0.1584, 0.3713], ["C", "2i", 0.1074, 0.2092, 0.2694], ["C", "2i", 0.1868, 0.6612, 0.4625], ["C", "2i", 0.2164, 0.1735, 0.8296], ["C", "2i", 0.2565, 0.7672, 0.3039], ["C", "2i", 0.3408, 0.9084, 0.1494], ["C", "2i", 0.3572, 0.3291, 1.004], ["C", "2i", 0.3617, 0.896, 0.2646], ["C", "2i", 0.4649, 0.8682, 0.7459], ["C", "2i", 0.4498, 0.0524, 0.1439], ["C", "2i", 0.4803, 0.0371, 0.3295], ["O", "2i", 0.2468, 0.1865, 0.9377], ["O", "2i", 0.2835, 0.7844, 0.4128], ["Cl", "2i", 0.1216, 0.6299, 0.9069], ["Cl", "2i", 0.4127, 0.4962, 0.6368]], "relaxed_in": "r²SCAN+rVV10", "starting_structure": "a measured one from the Crystallography Open Database"}, "values": {"mean_charges_e": {"Fe": 0.86, "Au": 0.24, "H": 0.1, "C": 0.05, "O": -1.15, "Cl": -0.57}, "charges_of_unlike_sites_e": {"H1": 0.12, "H2": 0.08, "H3": 0.09, "H4": 0.11, "H5": 0.06, "H6": 0.13, "H7": 0.09, "H8": 0.11, "H9": 0.13, "H10": 0.07, "H11": 0.14, "H12": 0.11, "H13": 0.1, "H14": 0.08, "C1": -0.13, "C2": -0.15, "C3": -0.11, "C4": -0.13, "C5": -0.12, "C6": 0.36, "C7": 0.65, "C8": 0.64, "C9": -0.16, "C10": 0.37, "C11": -0.12, "C12": -0.13, "C13": -0.13, "C14": -0.15}, "mean_basin_volumes_Å3": {"Fe": 10.2, "Au": 28.1, "H": 6.1, "C": 9.7, "O": 14.1, "Cl": 31.0}}, "ground_state": {"method": "r²SCAN+rVV10", "program": "our DFT code", "energy_above_hull_meV_per_atom": 284, "magnetic_order": "none"}, "notes_on_the_results": {"notes": ["The remaining notes are on the crystal's structure and ground state.", "In our tests on crystals of molecules, so narrow a gap in r²SCAN+rVV10 was typically 40 to 50% narrower than HSE06's."]}, "run_times": {"this_property": ["Our DFT code, r²SCAN+rVV10 single point with Bader charges (70 atoms, 64 k-points): 2.3 min on 16 vCPUs (Intel Xeon)."]}}